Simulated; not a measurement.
{"formula": "BaSrRu2O8", "space_group": "R-3", "property": "band gap and magnetic moments under pressure", "method": {"name": "r²SCAN, from cells of slightly less and more volume with the shape and atoms relaxed, at 0 K", "program": "dft", "known_error": "In our tests of r²SCAN on nine mostly stiff crystals without moments, the gap's dE/d ln V was on average 1.0 eV from the measured one and its dE/dP 7 meV per GPa, though a soft crystal's error per GPa can be many times that, and those tests say nothing of a magnet's slopes."}, "notes": ["The remaining notes are on the crystal's structure and ground state.", "r²SCAN can choose the wrong magnetic order, or give one to a crystal that really has none."], "caution": "Some of these results are doubtful; see the notes after them.", "values": {"gap_slope_with_pressure_meV_per_GPa": -6.6, "gap_slope_with_log_volume_eV": 0.29, "least_direct_gap_slope_with_log_volume_eV": 0.29, "log_moment_slope_with_log_volume": 0.04, "hydrostatic_bulk_modulus_GPa": 43.7}, "structure": {"cell": {"a": 5.5, "c": 22.365}, "sites": [["Ba", "3a", 0, 0, 0], ["Sr", "3b", 0, 0, 0.5], ["Ru", "6c", 0, 0, 0.2523], ["O", "6c", 0, 0, 0.3314], ["O", "18f", 0.0036, 0.3801, 0.4354]], "relaxed_in": "r²SCAN", "starting_structure": "a calculated one from the Alexandria database"}, "ground_state": {"method": "r²SCAN", "program": "dft", "energy_above_hull_meV_per_atom": 78, "band_gap_eV": 1.3, "magnetic_order": "antiferromagnetic"}, "notes_on_the_results": {"notes": ["With 2% less and more volume (steps of 0.02 in ln V), and the shape and atoms relaxed, in the same magnetic order, the pressure changes by +0.92 and −0.83 GPa, which is a bulk modulus of 43.7 GPa. Each 1% of volume changes a by 0.19% and c by 0.63%.", "The r²SCAN gap changes by −6 meV when squeezed and by +5 meV when stretched, so dE/d ln V is 0.29 eV and dE/dP is −6.6 meV per GPa.", "The gap stays direct, so the least direct gap has nearly the same slope.", "The integral of the spin density's size, which is 0.35 μB per atom, changes by −0.09% when squeezed and by +0.08% when stretched, so d ln m/d ln V is 0.04.", "A slope of under 1 eV in the volume is within the method's error, so even its sign is unsure.", "The remaining notes are on the crystal's structure and ground state.", "Without a U, the gap in r²SCAN of a compound with moments on an open d shell can be several times too narrow.", "The ground state leaves out spin–orbit coupling, which is strong on Ru, and can change or remove the moments, and with them the order and any gap."]}, "run_times": {"this_property": ["r²SCAN relaxation in a fixed cell, 5 runs (24 atoms, 98 k-points, spin-polarised): from 18 s (2 steps) to 31 s (5 steps) on 16 vCPUs (AMD EPYC), summing to 2.0 min.", "r²SCAN single point with band energies, 3 runs (24 atoms, 98 k-points, bands at 26 k-points, spin-polarised): 18 to 22 s each on 16 vCPUs (AMD EPYC), summing to 58 s.", "Together these used 48 vCPU-minutes."]}}